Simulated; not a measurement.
{"formula": "Ti2MnGa", "space_group": "P4/mmm", "property": "surface energy and work function", "of": {"face": "(1 0 1)", "termination": "half a plane of Mn, with Ti at 0.74 Å beneath it as cut"}, "method": {"name": "r²SCAN on a slab", "program": "dft", "known_error": "In our r²SCAN tests, work functions were 0.2 eV too low on average and up to 0.7 (37 faces of 16 crystals), and five elements' mean surface energies within 21% of measurement; compounds' are untested."}, "notes": ["The slab has no spin, so any moment that Mn would take up at the face is left out.", "The surface stress is rough: in our test on one face of a metal, it went from 0.8 to 1.9 N/m with the mesh and the thickness.", "The cut leaves half of one plane on each side, and a face that ends in a whole plane can have very different values.", "The cut breaks 19.2 Ti–Ga (2.71 Å), 19.2 Ti–Mn (2.58 Å), 14.4 Ti–Ti (3.06 to 3.27 Å), 4.8 Ga–Ga (3.06 Å), 4.8 Mn–Ga (3.03 Å) and 4.8 Mn–Mn (3.06 Å) bonds per nm², for the two new faces together.", "The slab is bare and stoichiometric. A learned potential (PET-OMat) chose its cut and starting positions, from which r²SCAN relaxed it. A reconstruction may have been missed, and no other thickness was tried."], "structure": {"cell": {"a": 3.064, "c": 6.057}, "sites": [["Ti", "2g", 0, 0, 0.2301], ["Mn", "1c", 0.5, 0.5, 0], ["Ga", "1d", 0.5, 0.5, 0.5]], "relaxed_in": "r²SCAN", "starting_structure": "a calculated one from the Open Quantum Materials Database", "slab": {"atoms": 48, "thickness_A": 16.4, "surface_cell": {"a": 3.06, "b": 13.58, "gamma": 90.0}}}, "values": {"surface_energy_J_per_m2": 2.43, "work_function_eV": 4.02, "tensile_surface_stress_averaged_over_directions_N_per_m": 1.8, "outer_atoms_move_out_from_slab_middle_A": {"Mn": -0.34}}, "ground_state": {"method": "r²SCAN", "program": "dft", "energy_above_hull_meV_per_atom": 0, "magnetic_order": "none"}, "notes_on_the_results": {"notes": ["Another cut of this face gives 2.44 J/m², as the mean of its two sides."]}, "run_times": {"this_property": ["The learned potential PET-OMat, first guess at the structure, which DFT may not use (4 atoms): 9 s on 4 vCPUs (Intel Xeon).", "The learned potential PET-OMat, screening and relaxations of candidate slabs, 3 runs (at most 112 atoms): from 30 s (1 face) to 2.3 min (14 faces) on 16 vCPUs (AMD EPYC), summing to 3.4 min.", "r²SCAN relaxation in a fixed cell, 5 runs (cell with vacuum): from 13 s (12 atoms, 144 k-points, 4 steps) to 79 s (48 atoms, 36 k-points, 6 steps) on 16 vCPUs (AMD EPYC), summing to 3.9 min.", "r²SCAN single point, 6 runs: from 11 s (4 atoms, 3,564 k-points) to 46 s (8 atoms, 1,728 k-points) on 4 vCPUs (AMD EPYC), summing to 3.0 min.", "r²SCAN single point, 4 runs (cell with vacuum): from 36 s (20 atoms, 162 k-points) to 87 s (48 atoms, 72 k-points) on 16 vCPUs (AMD EPYC), summing to 3.5 min.", "Together these used 3.1 vCPU-hours.", "These runs were for 5 cuts of its faces together."]}}